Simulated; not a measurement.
{"formula": "Pt4Cu2In2B", "space_group": "I4/mmm", "property": "relaxed structure and formation energy", "method": {"name": "r²SCAN", "program": "our DFT code", "known_error": "On alloys and other crystals with few anions or none in our tests, it missed measured formation enthalpies by 0.05 eV per atom and volumes by 1.5% on average. Its competing phases and elements may have used any of our builds. Put on one zero, their energies agreed within 0.13 meV per atom in nine of ten, but about one magnetic run in fifty ended in another state."}, "notes": ["A learned potential took the relaxation's first steps, and DFT finished it. No distortion of lower symmetry was looked for, except any that an order of spins or orbitals brings, so the crystal may be unstable against one.", "The values with spin–orbit coupling rest on a further run, with no atom moved. All the others leave it out. In our tests on six compounds, our DFT code and VASP differed by 0.01 eV per atom on average in the coupling's effect on the formation energy.", "The hull is built from a list of measured and predicted phases of these elements, in the same method. Most of those were relaxed by a learned potential and then loosely by DFT, which in a few left the potential's cell as it was.", "In our tests the cohesive energies of 22 transition metals missed by 0.4 eV per atom on average, and a compound carries its elements' errors in proportion.", "The states at the Fermi level are averaged over about 0.1 eV.", "Our list of phases has no other structure of this formula, so none was compared."], "caution": "Some of these results are doubtful; see the notes after them.", "structure": {"cell": {"a": 5.744, "c": 8.072}, "sites": [["Pt", "8h", 0.2545, 0.2545, 0], ["Cu", "4e", 0, 0, 0.2657], ["In", "4d", 0, 0.5, 0.25], ["B", "2a", 0, 0, 0]], "relaxed_in": "r²SCAN", "before_relaxation": {"source": "a calculated one from the Alexandria database", "space_group": "I4/mmm", "cell": {"a": 5.834, "c": 8.054}, "sites": [["Pt", "8h", 0.2538, 0.2538, 0], ["Cu", "4e", 0, 0, 0.2658], ["In", "4d", 0, 0.5, 0.25], ["B", "2a", 0, 0, 0]]}}, "values": {"formation_energy_eV_per_atom": -0.357, "energy_above_hull_meV_per_atom": 58, "cohesive_energy_eV_per_atom": 4.97, "band_gap_eV": 0.0, "states_at_fermi_level_per_eV_per_atom": 0.4, "unenhanced_sommerfeld_coefficient_mJ_per_K2_per_mol_of_atoms": 0.93, "density_g_per_cm3": 14.31, "volume_Å3_per_atom": 14.8, "magnetic_order": "none", "formation_energy_with_spin_orbit_eV_per_atom": -0.335, "band_gap_with_spin_orbit_eV": 0.0, "states_at_fermi_level_with_spin_orbit_per_eV_per_atom": 0.28, "dimensions_of_bonding": 3, "is_polar": false, "nearest_neighbours_Å": {"Pt–B": 2.07, "Cu–B": 2.14, "Pt–In": 2.86}, "neighbours": {"Pt": "1 B at 2.07 Å, 4 Cu (2 at 2.75 and 2 at 2.98 Å), 4 Pt (2 at 2.82 and 2 at 2.92 Å) and 4 In at 2.86 Å", "Cu": "1 B at 2.14 Å, 8 Pt (4 at 2.75 and 4 at 2.98 Å) and 4 In at 2.87 Å", "In": "8 Pt at 2.86 Å and 4 Cu at 2.87 Å [cuboctahedron]", "B": "4 Pt at 2.07 Å and 2 Cu at 2.14 Å [BPt₄Cu₂ octahedron]"}, "shortest_distances_of_other_pairs_Å": {"Cu–Cu": 3.78}, "lowest_mixture_of_other_formulas": [{"formula": "Pt6In5B", "space_group": "P-62m", "share_of_atoms": 0.533, "formation_energy_eV_per_atom": -0.596, "structure_is_from": "our own calculations"}, {"formula": "Pt3Cu3B", "space_group": "Fd-3m", "share_of_atoms": 0.363, "formation_energy_eV_per_atom": -0.23, "structure_is_by_analogy": true}, {"formula": "PtCu3", "space_group": "Pm-3m", "share_of_atoms": 0.089, "formation_energy_eV_per_atom": -0.158, "structure_is_from": "the Materials Project"}, {"formula": "B", "share_of_atoms": 0.015}], "energy_above_that_mixture_meV_per_atom": 58}, "notes_on_the_results": {"notes": ["In a separate calculation of its elastic constants at 0 K, a strain lowered the structure's energy, so it came out mechanically unstable. These values are for it undistorted.", "The formation energy is relative to fcc Pt, fcc Cu, tetragonal In and α-rhombohedral B.", "No lower state came from starting with parallel spins."]}, "run_times": {"relaxation_and_ground_state": ["The learned potential PET-MAD, first guess at the structure, which DFT may not use (9 atoms): 14 s on 4 vCPUs (AMD EPYC).", "Our DFT code, r²SCAN single point, 5 runs (9 atoms): from 7 s (6×6×6 k-mesh, light settings) to 16 s (9×9×9 k-mesh) on 4 vCPUs (AMD EPYC), summing to 59 s.", "Our DFT code, r²SCAN relaxation (9 atoms, 7×7×7 k-mesh, 5 steps): 13 s on 4 vCPUs (AMD EPYC).", "Our DFT code, r²SCAN relaxation (9 atoms, 9×9×9 k-mesh, 4 steps): 12 s on 16 vCPUs (AMD EPYC).", "Our DFT code, r²SCAN single point with band energies (9 atoms, 7×7×7 k-mesh, bands at 150 k-points): 25 s on 4 vCPUs (AMD EPYC).", "Our DFT code, r²SCAN single point with density of states (9 atoms, 5×5×5 k-mesh, 10×10×10 k-mesh for the density of states): 14 s on 4 vCPUs (AMD EPYC).", "Our DFT code, r²SCAN+SOC single point with density of states (9 atoms, 5×5×5 k-mesh, 10×10×10 k-mesh for the density of states): 16 s on 16 vCPUs (AMD EPYC).", "Together these used 16 vCPU-minutes."]}}